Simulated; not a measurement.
{"formula": "Cs3TlNi2F9", "space_group": "P-3m1", "property": "refractive index and optical absorption", "method": {"name": "r²SCAN+U by independent particles, moved to HSE06's gap, without excitons, local fields, phonons or spin–orbit coupling", "program": "dft", "known_error": "We have no test on magnets, and in our tests on 54 other crystals with direct gaps over 1.2 eV, it missed the refractive index measured below the gap by 3% on average."}, "notes": ["HSE06 can hold up moments and open a false gap in a compound that is really a metal, as many with one d electron or a mixed valence are.", "The onsets share the error of HSE06's gap. In our tests on 44 magnetic insulators of 3d metals, HSE06 missed the measured gap, mostly an edge of absorption, by 0.7 eV on average, and was usually too wide.", "The remaining notes are on the crystal's structure and ground state.", "In our tests on five chlorides and bromides, the gap in r²SCAN with a U was up to 1.5 eV too narrow. We have tested no fluoride, whose gap may be several eV too narrow.", "r²SCAN+U can choose the wrong magnetic order, or give one to a crystal that really has none."], "caution": "Some of these results are doubtful; see the notes after them.", "values": {"refractive_index_at_long_wavelengths": 1.79, "electronic_permittivity": 3.21, "refractive_index_at_589_nm": 1.82, "refractive_index_at_589_nm_by_polarisation": {"across c": 1.84, "along c": 1.78}, "birefringence_at_long_wavelengths": 0.045, "birefringence_at_589_nm": 0.06, "abbe_number": null, "onset_of_direct_absorption_at_1_per_μm_eV": 1.34, "onset_above_band_gap_eV": 0.33, "onset_of_direct_absorption_at_10_per_μm_eV": 3.2, "direct_absorption_at_589_nm_per_μm": 0, "efficiency_of_an_ideal_solar_cell_0.5_μm_thick_by_direct_absorption_percent": 12.8}, "structure": {"cell": {"a": 6.135, "c": 7.561}, "sites": [["Cs", "1a", 0, 0, 0], ["Cs", "2d", "1/3", "2/3", 0.3299], ["Tl", "1b", 0, 0, 0.5], ["Ni", "2d", "1/3", "2/3", 0.8497], ["F", "3e", 0.5, 0, 0], ["F", "6i", 0.182, 0.818, 0.6905]], "relaxed_in": "r²SCAN+U (U = 2.4 eV on Ni)", "starting_structure": "a calculated one from the Alexandria database"}, "ground_state": {"method": "r²SCAN+U", "program": "dft", "energy_above_hull_meV_per_atom": 57, "magnetic_order": "antiferromagnetic"}, "notes_on_the_results": {"notes": ["Every transition is moved up by 0.78 eV, which makes the least direct gap 1.34 eV, as in HSE06. The band gap in HSE06 is 1.02 eV, and without phonons nothing is absorbed between the two.", "The transition across r²SCAN+U's least direct gap is weak: its Kane energy 2|p|²/m is 0.12 eV, as a mean over polarisations (0.00 across c and 0.36 along c). The first transition at that point whose mean Kane energy is 1 eV or more lies 1.40 eV higher.", "Some polarisation reaches 1 per μm at 1.34 eV, and at 1.48 eV all of them do, a spread of 0.15 eV. By axis, it is first reached at 1.48 eV across c and 1.34 eV along c.", "Up to 8 eV, the mean ε₂, smoothed by 0.1 eV, has 6 peaks, of which the lowest in energy and the most prominent are 0.56 at 1.5 eV, 3.0 at 3.6 eV, 2.0 at 4.7 eV and 1.7 at 7.0 eV.", "The mean index rises by 0.1901 from 656 to 486 nm, for an Abbe number of 4.3, which doesn't count, since the crystal absorbs at or near those wavelengths.", "Sunlight (AM1.5G) offers 47.3 mA/cm² above the band gap of 1.02 eV, of which a film 500 nm thick on a mirror, with no reflection at its front, absorbs 19.8 by direct transitions. With only the radiative loss of a perfect absorber with that gap, a film's efficiency would be 12.8%. With so indirect a gap a real film also absorbs with a phonon's help, as silicon does, and could be far more efficient. That is as uncertain as the absorption near the edge.", "The shift exceeds the gap that it corrects, so the strength of the absorption near the edge is uncertain. Where that absorption is strong, the index is uncertain too, even at long wavelengths. In a magnet one shift for all transitions is crude, and those within an ion's own shell, which colour many such crystals, are missing. If p, d or f levels of Tl form a band edge, spin–orbit coupling mixes them, which can brighten a weak or forbidden transition, though not one that parity forbids, and can shrink the spread between polarisations.", "The remaining notes are on the crystal's structure and ground state.", "The ground state's band edges weren't searched for again with spin–orbit coupling, so its gap with that may be too wide."]}, "run_times": {"this_property": ["HSE06 single point with band energies (30 atoms, 36 k-points, bands at 3 k-points, spin-polarised): 45 s on 32 vCPUs (AMD EPYC).", "r²SCAN+U single point with independent-particle optics (30 atoms, 243 k-points, 259 bands, k·p interpolation between the k-points, spin-polarised): 84 s on 16 vCPUs (AMD EPYC).", "r²SCAN+U single point with independent-particle optics (30 atoms, 243 k-points, 1 k-point for the optics, 60 empty bands, spin-polarised): 27 s on 16 vCPUs (AMD EPYC).", "Together these used 54 vCPU-minutes."]}}